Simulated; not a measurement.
{"formula": "BiRuSe", "space_group": "P2_1/c", "property": "point defect", "of": {"defect": "Bi vacancy"}, "method": {"name": "DD-RSH-CAM supercell at one k-point, with the atoms held where r²SCAN left them after a search in PBEsol, and corrected for its size", "program": "VASP 6.6.1, with our DFT code for the band gap and the permittivities, and pydefect 0.10.1 for the correction"}, "notes": ["Charges from +3 to −3 were calculated, in a supercell of 48 atoms whose images lie 9.7 Å apart. There, at one mean-value k-point, away from Γ, VASP relaxed 19 defect structures with PBEsol, and then, with r²SCAN, the best at each charge that the defect held. A relaxation stops, often at its first step in the second functional, once it is predicted to gain under 4 meV more in the first or 8 meV in the second, and that gain is counted. One that runs out of steps may have up to 50 meV left. The size correction (after Kumagai and Oba) uses a static permittivity of 35 to 39 by axis.", "Each charge's spin was chosen at a k-point that splits degenerate levels, and in PBEsol unless another came close there, so a higher one may be the true one.", "The remaining notes are on the crystal's structure and ground state.", "Without spin–orbit coupling, the gap in r²SCAN of a compound of Pb, Bi or Po can be far wider than the real one, as it is in PbTe and Bi₂Te₃."], "caution": "Some of these results are doubtful; see the notes after them.", "structure": {"cell": {"a": 6.55, "b": 6.444, "c": 6.568, "beta": 113.34}, "sites": [["Bi", "4e", 0.145, 0.1375, 0.3749], ["Ru", "4e", 0.2966, 0.5123, 0.3024], ["Se", "4e", 0.3524, 0.6356, 0.6761]], "relaxed_in": "r²SCAN", "starting_structure": "a calculated one, made by putting other elements into a structure from the Materials Project or the Crystallography Open Database and relaxing it with the learned potential PET-OMat"}, "values": {"host_band_gap_eV": 0.83, "stable_charges": [0, -1], "further_charges_may_be_stable": true, "transition_levels": [{"charges": "0/-1", "above_valence_band_eV": 0.28, "below_conduction_band_eV": 0.55}]}, "ground_state": {"method": "r²SCAN", "program": "our DFT code", "energy_above_hull_meV_per_atom": 0, "magnetic_order": "none"}, "notes_on_the_results": {"notes": ["VASP then ran DD-RSH-CAM on five of the defect's structures and on the perfect cell, with the atoms held. Those are the states that were stable in r²SCAN or might become so, and the hybrid hasn't tested any other charge. The valence-band top is the perfect cell's highest level, moved by r²SCAN's step from its k-point to the true top, and the gap of 0.8 eV is DD-RSH-CAM's by our DFT code. These values leave out spin–orbit coupling, which narrows the ground state's gap by 0.05 eV. DD-RSH-CAM's share of exact exchange falls from 100% at short range to 4% at long range, which is the inverse of the crystal's electronic permittivity, and is half way between at 0.4 Å. Where a band edge is made of d levels whose shell isn't full, DD-RSH-CAM's gap can be far too wide: by 1 to 3 eV in the monoxides from MnO to NiO (Liu et al., 2020, J. Phys.: Condens. Matter 32, 015502). In our tests it is 0.7 eV too wide in TiO₂, whose shell is empty, and in LiCoO₂, whose cobalt has no moment, it is 6.5 eV where HSE06 gives 4.2.", "A charge of +1 or −2 isn't counted, since its last carriers may belong to the host, and stay near the defect only in so small a cell. But it may be a real state of the defect.", "As the Fermi level rises through the gap, the defect's charge seems to go from +1 to 0, then −1, then −2. (+1/0) isn't settled, and came out 0.16 eV above the valence-band top and 0.67 eV below the conduction-band bottom. (0/−1) lies 0.28 eV above the valence-band top and 0.55 eV below the conduction-band bottom. (−1/−2) isn't settled, and came out 0.67 eV above the valence-band top and 0.16 eV below the conduction-band bottom.", "Counting from the valence-band top, the study from r²SCAN's energies, in HSE06's gap of 0.9 eV, has (0/−1) at 0.65 eV. That puts (0/−1) 0.29 eV below HSE06's conduction-band bottom.", "At a charge of +1, its 3 nearest Ru (at first 2.72 to 2.78 Å away) move about 0.05 Å outwards, and its nearest Se (at first 2.84 Å away) moves about 0.1 Å inwards. At a charge of 0, with one unpaired electron and 45% of the atoms' spin on one Ru, its 3 nearest Ru (at first 2.72 to 2.78 Å away) move about 0.05 Å outwards, and its nearest Se (at first 2.84 Å away) moves about 0.15 Å inwards. At a charge of −1, with two unpaired electrons and 67% of the atoms' spin on two Ru, its 3 nearest Ru (at first 2.72 to 2.78 Å away) move about 0.1 Å outwards, and its nearest Se (at first 2.84 Å away) moves about 0.2 Å inwards. At a charge of −2, with one unpaired electron and 70% of the atoms' spin on three Ru, its 3 nearest Ru (at first 2.72 to 2.78 Å away) move about 0.1 Å outwards, and its nearest Se (at first 2.84 Å away) moves about 0.15 Å inwards.", "That near the conduction-band bottom, and at so high a charge, (−1/−2) may not lie in the gap at all, given the error of the correction for the cell's size."], "on_the_method": {"known_error": "This sort of defect wasn't checked systematically, but donors' levels deeper than 0.1 eV were 0.4 eV from measured ones on average, and anion vacancies' 0.2 eV."}}, "run_times": {"this_property": ["Our DFT code, r²SCAN DFPT permittivity and Born charges with their ground state (12 atoms, 150 k-points, further k-points of its own for the field's response): 2.4 min on 16 vCPUs (AMD EPYC).", "Our DFT code, RPA@r²SCAN dielectric matrix at one q-point with its ground state (12 atoms, 4 k-points, 1,062 empty bands, 150 eV screening cutoff): 36 s on 16 vCPUs (AMD EPYC).", "Our DFT code, DD-RSH-CAM single point, 2 runs (12 atoms, 64 k-points): 3.7 to 3.8 min each on 16 vCPUs (AMD EPYC).", "Our DFT code, DD-RSH-CAM's screened stand-in single point with band energies (12 atoms, 64 k-points, bands at 6 k-points): 4.7 min on 16 vCPUs (AMD EPYC).", "Our DFT code, r²SCAN single point (12 atoms, 40 k-points): 11 s on 4 vCPUs (AMD EPYC).", "Our DFT code, HSE06 single point with band energies (12 atoms, 64 k-points, bands at 6 k-points): 3.3 min on 16 vCPUs (AMD EPYC).", "Our DFT code, HSE06 single point (12 atoms, 64 k-points): 2.4 min on 16 vCPUs (AMD EPYC).", "Our DFT code, r²SCAN single point with band energies (12 atoms, 80 k-points, bands at 4 k-points): 16 s on 4 vCPUs (AMD EPYC).", "Our DFT code, r²SCAN DFPT Γ-point phonons, permittivity and Born charges with their ground state (12 atoms, 150 k-points, further k-points of its own for the field's response): 4.4 min on 16 vCPUs (AMD EPYC).", "pydefect, finite-size charge corrections, 25 runs: 2 to 3 s each on 4 vCPUs (AMD EPYC), summing to 56 s.", "Its runs, timed or not, include those on the perfect crystal, and the semilocal search for the defect's structures."]}}